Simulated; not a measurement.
{"formula": "Sc9Ga3O2", "space_group": "P-3m1", "property": "surface energy and work function", "of": {"face": "(1 0 -1 0)", "terminations": ["ScGa, with 2 Sc at 0.89 Å beneath it as cut", "2 Sc, with ScGaO at 0.89 Å, 2 Sc at 1.79 Å and ScGaO at 2.68 Å beneath it as cut"]}, "method": {"name": "r²SCAN on a slab", "program": "dft", "known_error": "In our r²SCAN tests on four faces of Fe and Ni, work functions were 0.25 to 1.0 eV too low, and Fe's mean surface energy matched measurement; other magnets' are untested."}, "notes": ["The slab was started in the crystal's magnetic order, and no other was tried at the face.", "The surface stress is rough: in our test on one face of a metal, it went from 0.8 to 1.9 N/m with the mesh and the thickness.", "The slab's two sides differ, so its energy and stress are their means, and any pair of numbers is in the order of the terminations.", "The slab is bare and stoichiometric. A learned potential (PET-OMat) chose its cut and starting positions, from which r²SCAN relaxed it, with its middle held. A reconstruction may have been missed, and no other thickness was tried.", "The remaining notes are on the crystal's structure and ground state.", "r²SCAN can give a metal moments that are too large, or that the real one lacks, and can choose the wrong order."], "structure": {"cell": {"a": 6.168, "c": 7.554}, "sites": [["Sc", "3e", 0.5, 0, 0], ["Sc", "6i", 0.1656, 0.8344, 0.3342], ["Ga", "1a", 0, 0, 0], ["Ga", "2d", "1/3", "2/3", 0.6666], ["O", "2d", "1/3", "2/3", 0.163]], "relaxed_in": "r²SCAN", "starting_structure": "a calculated one from the Alexandria database", "slab": {"atoms": 28, "thickness_A": 10.7, "surface_cell": {"a": 6.17, "b": 7.55, "gamma": 90.0}}}, "values": {"mean_surface_energy_J_per_m2": 1.45, "work_function_eV": [3.5, 3.31], "mean_tensile_surface_stress_averaged_over_directions_N_per_m": 1.2, "outer_atoms_move_out_from_slab_middle_A": [{"Sc": -0.1, "Ga": -0.29}, {"Sc": -0.2}]}, "ground_state": {"method": "r²SCAN", "program": "dft", "energy_above_hull_meV_per_atom": 23, "magnetic_order": "ferromagnetic"}, "notes_on_the_results": {"notes": ["The cut breaks 21.5 Sc–Ga (3.08 Å), 21.5 Sc–Sc (3.06 to 3.09 Å) and 2.1 Sc–O (2.16 Å) bonds per nm², for the two new faces together.", "Another cut of this face gives 1.39 J/m²."]}, "run_times": {"this_property": ["The learned potential PET-OMat, first guess at the structure, which DFT may not use (14 atoms): 7 s on 4 vCPUs (AMD EPYC).", "The learned potential PET-OMat, screening and relaxations of candidate slabs, 3 runs (at most 96 atoms): from 32 s (1 face) to 2.2 min (13 faces) on 16 vCPUs, summing to 3.8 min.", "r²SCAN relaxation in a fixed cell, 2 runs (36 k-points, spin-polarised, cell with vacuum): 34 s (28 atoms, 4 steps) and 3.6 min (42 atoms, 5 steps) on 16 vCPUs (AMD EPYC).", "r²SCAN single point, 2 runs (81 k-points, spin-polarised, cell with vacuum): 37 s (28 atoms) and 4.4 min (42 atoms) on 16 vCPUs (AMD EPYC).", "r²SCAN single point, 4 runs (spin-polarised): from 29 s (14 atoms, 9×9×9 k-mesh) to 5.4 min (56 atoms, 36 k-points, cell with vacuum) on 16 vCPUs, summing to 11 min.", "r²SCAN single point, 2 runs (28 atoms, spin-polarised): 10 s (72 k-points, cell with vacuum) and 11 s (468 k-points) on one H100 GPU.", "r²SCAN relaxation in a fixed cell (28 atoms, 30 k-points, spin-polarised, cell with vacuum, 5 steps): 2.3 min on 16 vCPUs (AMD EPYC).", "r²SCAN relaxation in a fixed cell (56 atoms, 18 k-points, spin-polarised, cell with vacuum, 6 steps): 10 s on one H100 GPU.", "Together these used 6.9 vCPU-hours and 31 s of an H100.", "These runs were for 4 cuts of its faces together."]}}